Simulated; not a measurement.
{"formula": "C16H24N6O6S2", "space_group": "P-1", "property": "effective masses", "method": {"name": "r²SCAN+rVV10 without spin–orbit coupling or phonons, as the bare bands' conductivity masses, averaged over each edge's carriers at 300 K", "program": "The DFT code and BoltzTraP2 26.3.1"}, "notes": ["A carrier's mass is the harmonic mean over directions.", "The distance to the next band is the least at one k-point, among the states within 0.1 eV of the edge.", "Values are capped at 50 mₑ. A heavier mass is only rough, and the interpolation's noise can make it far too light.", "Coordinates of k are in the reciprocal axes of the conventional cell.", "The remaining notes are on the crystal's structure and ground state.", "In a crystal of molecules, the gap in r²SCAN+rVV10 was typically 35 to 45% narrower than by G₀W₀ in our tests."], "caution": "Some of these results are doubtful; see the notes after them.", "values": {"electron_mass_mₑ": 2.9, "electron_masses_by_direction_mₑ": {"at 22° from b": 1.6, "at 14° from c": 3.0, "at 4° from the normal to the bc plane": 18}, "electron_density_of_states_mass_mₑ": 3.9, "effective_density_of_conduction_states_at_300_K_per_cm3": 2e+20, "conduction_bottom_at": "zone-boundary point k = (−0.5, 0.5, 0.5)", "distance_to_the_next_conduction_band_eV": 0.25, "hole_mass_mₑ": 8.9, "hole_masses_by_direction_mₑ": {"along b": 3.2, "at 28° from a": 43, "at 18° from [101]": "over 50"}, "hole_density_of_states_mass_mₑ": 9.1, "effective_density_of_valence_states_at_300_K_per_cm3": 6.8e+20, "valence_top_at": "zone-boundary point k = (0.5, 0, −0.5)", "distance_to_the_next_valence_band_eV": 0.19}, "structure": {"cell": {"a": 6.706, "b": 7.653, "c": 10.489, "alpha": 99.16, "beta": 99.96, "gamma": 106.99}, "sites": [["C", "2i", 0.0349, 0.2604, 0.4466], ["C", "2i", 0.0138, 0.5866, 0.4692], ["C", "2i", 0.0731, 0.9934, 0.748], ["C", "2i", 0.1278, 0.9853, 0.2821], ["C", "2i", 0.1183, 0.8569, 0.6656], ["C", "2i", 0.2346, 0.2358, 0.4755], ["C", "2i", 0.2817, 0.0986, 0.3942], ["C", "2i", 0.4492, 0.3762, 0.1276], ["H", "2i", 0.091, 0.4548, 0.63], ["H", "2i", 0.1311, 0.2257, 0.0838], ["H", "2i", 0.193, 0.0809, 0.8358], ["H", "2i", 0.1786, 0.6372, 0.4572], ["H", "2i", 0.1921, 0.459, 0.1518], ["H", "2i", 0.2757, 0.8422, 0.689], ["H", "2i", 0.2529, 0.4278, 0.8385], ["H", "2i", 0.3544, 0.3239, 0.5633], ["H", "2i", 0.3428, 0.7547, 0.9299], ["H", "2i", 0.4364, 0.0789, 0.417], ["H", "2i", 0.3993, 0.0988, 0.0637], ["H", "2i", 0.4617, 0.3422, 0.8101], ["O", "2i", 0.0317, 0.6353, 0.1577], ["O", "2i", 0.1713, 0.8809, 0.0443], ["O", "2i", 0.4078, 0.8301, 0.229], ["N", "2i", 0.2456, 0.3485, 0.1326], ["N", "2i", 0.4085, 0.4523, 0.8332], ["N", "2i", 0.5094, 0.2297, 0.0864], ["S", "2i", 0.1895, 0.8203, 0.1716]], "relaxed_in": "r²SCAN+rVV10", "starting_structure": "a measured one from the Crystallography Open Database"}, "ground_state": {"method": "r²SCAN+rVV10", "program": "dft", "energy_above_hull_meV_per_atom": 132, "magnetic_order": "none"}, "notes_on_the_results": {"notes": ["Holes, whose edge lies at the zone-boundary point k = (0.5, 0, −0.5): 3.24 mₑ along b, 42.6 at 28° from a and 170 at 18° from [101], with a harmonic mean of 8.87. Their density-of-states mass, with all bands and valleys, is 9.06 mₑ. At the edge's own wavevector, the next band lies 0.29 eV lower. Among the states within 0.1 eV of the edge, that vertical distance falls to about 0.19 eV."], "on_the_method": {"known_error": "We have no test on crystals of molecules or on bands as narrow as its holes', whose masses depend strongly on the functional, and whose real carriers often hop as small polarons."}}, "run_times": {"this_property": ["r²SCAN+rVV10 single point with band energies, 4 runs (54 atoms, 24 k-points): from 24 s (bands at 62 k-points) to 37 s (bands at 320 k-points) on 16 vCPUs (AMD EPYC), summing to 2.1 min.", "BoltzTraP2, band interpolation and Boltzmann transport (54 atoms, 6 bands, 316 irreducible k-points): 3 s on 4 vCPUs (Intel Xeon).", "Together these used 34 vCPU-minutes."]}}